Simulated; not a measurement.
{"formula": "C11H11IN4O", "space_group": "P-1", "property": "spin–orbit splittings at the band edges", "method": {"name": "r²SCAN with spin–orbit coupling", "program": "dft", "known_error": "In our tests on 11 semiconductors with no atom heavier than tellurium, r²SCAN's split-off energies were typically 5% under the measured ones (in Carrier and Wei, arXiv:cond-mat/0403409), while its gaps are usually too narrow, and its spin splittings have had only one test against measurement (Sakano et al., arXiv:1205.3005)."}, "notes": ["The bands, and so the gap, were made self-consistent with spin–orbit coupling, with no atom moved.", "The crystal has an inversion, which with time reversal keeps every level twofold, so no band's spins are split.", "Coordinates of k are in the reciprocal axes of the conventional cell.", "The remaining notes are on the crystal's structure and ground state.", "With spin–orbit coupling a gap in r²SCAN+rVV10 is usually too narrow, so it needn't be nearer the real one than the gap without."], "caution": "The crystal's structure or ground state is in some doubt; see the notes after the results.", "values": {"r²SCAN_gap_without_the_coupling_eV": 1.88, "r²SCAN_gap_with_the_coupling_eV": 1.69, "valence_top_at": "zone-boundary point k = (0.5, −0.5, 0)", "conduction_bottom_at": "Γ", "valence_spin_splitting_meV": 0, "valence_spin_splitting_coefficient_α_eV_Å": 0, "conduction_spin_splitting_meV": 0, "conduction_spin_splitting_coefficient_α_eV_Å": 0}, "structure": {"cell": {"a": 7.292, "b": 8.341, "c": 10.163, "alpha": 98.25, "beta": 103.33, "gamma": 99.79}, "sites": [["C", "2i", 0.0854, 0.4108, 0.2039], ["C", "2i", 0.0947, 0.2214, 0.0056], ["C", "2i", 0.0966, 0.7741, 0.0585], ["C", "2i", 0.1054, 0.5849, 0.8591], ["C", "2i", 0.1691, 0.9307, 0.7204], ["C", "2i", 0.186, 0.3156, 0.1365], ["C", "2i", 0.1821, 0.872, 0.1932], ["C", "2i", 0.1971, 0.1176, 0.9354], ["C", "2i", 0.1824, 0.7463, 0.5367], ["C", "2i", 0.1964, 0.6757, 0.9901], ["C", "2i", 0.3826, 0.8015, 0.6386], ["H", "2i", 0.0692, 0.1483, 0.4482], ["H", "2i", 0.1579, 0.4834, 0.3057], ["H", "2i", 0.1166, 0.6182, 0.537], ["H", "2i", 0.1826, 0.5092, 0.8049], ["H", "2i", 0.1853, 0.7593, 0.4323], ["H", "2i", 0.3348, 0.3152, 0.1831], ["H", "2i", 0.3282, 0.8678, 0.2472], ["H", "2i", 0.3436, 0.6725, 0.0407], ["H", "2i", 0.4421, 0.6952, 0.664], ["H", "2i", 0.4332, 0.9415, 0.8519], ["H", "2i", 0.4837, 0.8816, 0.5993], ["O", "2i", 0.3616, 0.1021, 0.9842], ["N", "2i", 0.0744, 0.8596, 0.5926], ["N", "2i", 0.0896, 0.0292, 0.8034], ["N", "2i", 0.0969, 0.9651, 0.2606], ["N", "2i", 0.3407, 0.8953, 0.7577], ["I", "2i", 0.3782, 0.3181, 0.642]], "relaxed_in": "r²SCAN+rVV10", "starting_structure": "a measured one from the Crystallography Open Database"}, "ground_state": {"method": "r²SCAN+rVV10", "program": "dft", "energy_above_hull_meV_per_atom": 220, "magnetic_order": "none"}, "notes_on_the_results": {"notes": ["Without the coupling, neither edge is a threefold level that lies clear of the other bands, so no split-off energy is given.", "The remaining notes are on the crystal's structure and ground state.", "Its volume ends 5% smaller than in the measured structure from which it began. The calculation leaves out thermal and zero-point expansion.", "In our tests on crystals of molecules, so narrow a gap in r²SCAN+rVV10 was typically 25 to 40% narrower than HSE06's, which may itself be too narrow."]}, "run_times": {"this_property": ["r²SCAN single point, 2 runs (56 atoms): 12 s (24 k-points) and 12 s (72 k-points) on 16 vCPUs.", "r²SCAN single point with band energies, 2 runs (56 atoms, 24 k-points): 18 s (bands at 29 k-points) and 58 s (bands at 81 k-points) on 16 vCPUs (Intel Xeon).", "r²SCAN+SOC single point with band energies (56 atoms, 24 k-points, with a search for the band edges over many further k-points): 53 s on 16 vCPUs (Intel Xeon).", "Together these used 41 vCPU-minutes."]}}